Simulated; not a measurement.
{"formula": "Mg2Pd2InGa", "space_group": "Pmc2_1", "property": "Bader charges", "method": {"name": "r²SCAN, with Bader's analysis of the density", "program": "our DFT code", "known_error": "In our tests on over 100 crystals, our DFT code's and VASP's mean charges of an element differed by 0.01 e in the median, and by about 0.3 e at most, in perchlorates, where our DFT code's match a calculation with all the electrons."}, "notes": ["Sites are numbered by element in the order of the structure's list, and are given only where an element's atoms differ by 0.05 e or more.", "A Bader charge is not an oxidation state: in a salt it's usually smaller, and in an alloy it also counts how the atoms share the space.", "Our own script averages the atoms' charges, and gives any maximum of the density on a bond between two like atoms of a non-metal or metalloid to those atoms.", "Electrons between the atoms, as in an electride, count as an atom's unless the density has a maximum there."], "values": {"mean_charges_e": {"Mg": 1.53, "Pd": -1.65, "In": 0.32, "Ga": -0.09}, "charges_of_unlike_sites_e": {"Pd1": -2.05, "Pd2": -1.25}, "mean_basin_volumes_Å3": {"Mg": 6.5, "Pd": 27.4, "In": 20.1, "Ga": 18.3}}, "structure": {"cell": {"a": 4.226, "b": 8.415, "c": 5.965}, "sites": [["Mg", "2a", 0, 0.2107, 0], ["Mg", "2b", 0.5, 0.0684, 0.2998], ["Pd", "2a", 0, 0.1011, 0.5862], ["Pd", "2b", 0.5, 0.42, 0.0822], ["In", "2a", 0, 0.406, 0.4026], ["Ga", "2b", 0.5, 0.2755, 0.7025]], "relaxed_in": "r²SCAN", "starting_structure": "a calculated one from the Alexandria database"}, "ground_state": {"method": "r²SCAN", "program": "our DFT code", "energy_above_hull_meV_per_atom": 51, "magnetic_order": "none"}, "run_times": {"this_property": ["Our DFT code, r²SCAN single point with Bader charges (12 atoms, 400 k-points): 79 s on 4 vCPUs (AMD EPYC)."]}}